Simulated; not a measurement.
{"formula": "LaZnSn", "space_group": "P6_3/mmc", "property": "electric field gradients and quadrupole couplings", "method": {"name": "r²SCAN", "program": "dft", "known_error": "In our tests on 74 crystals, 83 quadrupole couplings of various elements lay typically 10% from the measured ones, and within 25% four times in five, though small ones can be far off."}, "notes": ["The gradients are for atoms at rest. Vzz is the tensor's principal value of largest size. A coupling is the size of eQVzz/h, for the isotope's tabulated quadrupole moment Q (Stone, IAEA, INDC(NDS)-0833, 2021).", "Spin–orbit coupling is left out, which can move the gradients at and beside Sn. In our tests it moved some heavy elements' by next to nothing, and Bi's in Bi₂Se₃ by over half.", "The remaining notes are on the crystal's structure and ground state.", "A crystal with this formula and space group has been made, but this one began from another, predicted structure, and needn't have the same arrangement of atoms."], "caution": "Some of these results are doubtful; see the notes after them.", "values": {"sites": {"La": {"Vzz_1e21_V_per_m2": 2.07, "asymmetry": 0.0, "Vzz_axis": "along c", "isotope": "139La", "quadrupole_coupling_size_MHz": 10.3, "highest_NQR_line_MHz": 2.21}, "Zn": {"Vzz_1e21_V_per_m2": 1.92, "asymmetry": 0.0, "isotope": "67Zn", "quadrupole_coupling_size_MHz": 5.67, "highest_NQR_line_MHz": 1.7}, "Sn": {"Vzz_1e21_V_per_m2": -4.93, "asymmetry": 0.0}}}, "structure": {"cell": {"a": 4.504, "c": 9.016}, "sites": [["La", "2a", 0, 0, 0], ["Zn", "2c", "1/3", "2/3", 0.25], ["Sn", "2d", "1/3", "2/3", 0.75]], "relaxed_in": "r²SCAN", "starting_structure": "a calculated one from the Alexandria database"}, "ground_state": {"method": "r²SCAN", "program": "dft", "energy_above_hull_meV_per_atom": 45, "magnetic_order": "none"}, "notes_on_the_results": {"notes": ["At Zn and Sn, a coarser mesh of k-points may change the gradient by up to a quarter, or by 0.04 × 10²¹ V/m² where it is small.", "The remaining notes are on the crystal's structure and ground state.", "The crystal lies 45 meV per atom above another structure of this formula, one from the Materials Project in space group P6_3/mmc too but with its atoms arranged differently."]}, "run_times": {"this_property": ["r²SCAN single point with electric field gradients, 2 runs (6 atoms): 34 s (1,372 k-points) and 53 s (2,916 k-points) on 4 vCPUs (Intel Xeon)."]}}